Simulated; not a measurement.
{"property": "hyperfine couplings of a paramagnetic defect, as ESR and ENDOR would see them", "host": "zircon, ZrSiO₄", "formula": "ZrSiO4", "defect": "La on a site of Zr next to N on a site of O", "symbol": "La_Zr–N_O", "charge": 1, "spin_S": "1/2", "method": "Every coupling is calculated by DFT, and not measured, in the plane-wave PAW program VASP 6.6.1 (a patched build), with the tensors as in Szász, Hornos, Marsman and Gali (Phys. Rev. B 88, 075202). Each is under its method's name: the screened hybrid HSE06; DD-PBE0, an unscreened hybrid with a share of 1/ε∞ = 0.257 of exact exchange (with ε∞ from r²SCAN in our DFT code); the meta-GGA r²SCAN; or the GGA PBEsol. With less exact exchange a trapped carrier tends to spread further. The cell has 180 sites, on r²SCAN's lattice from our DFT code, with the Γ point alone, a cutoff of 400 eV and the PAW files La_GW, N, O, Si_GW and Zr_sv_GW. The starting structure and the spin came from an earlier search over sites, shapes and spins, in r²SCAN and HSE06 in our DFT code. HSE06 relaxed it at that spin, aiming at forces under 0.05 eV/Å. Each method was then made self-consistent at that one structure and spin, from HSE06's orbitals. The contact term includes VASP's perturbative term for the core's polarisation at N and O, which VASP finds with a GGA's potential in every method. It leaves out the frozen core's polarisation at La, Si and Zr. No quadrupole coupling is given for La, as the field gradient there depends too much on the PAW file or on spin–orbit coupling. The calculation is scalar-relativistic, with no spin–orbit coupling, and so has no g shift and no orbital term. It has no vibrations either. Nuclear spins, moments and abundances are from EasySpin's table, after Stone (IAEA INDC(NDS)-0658 and 0650).", "lab_check": "For nuclei other than transition-metal guests' own, the method passed its check against 73 measured couplings of 45 centres: HSE06's median error in a coupling's size was 7%, with 65 within 30%. DD-PBE0's was 7%, r²SCAN's 10% and PBEsol's 19%. HSE06's median error in 16 measured quadrupole couplings' sizes was 8%, and 58 of 71 centres had the point group of their source's model. Signs weren't checked, and many of the measured values were read from abstracts or from others' tables. Another 8 measured centres have no finished calculation.", "known_error": "In tests in HSE06 on a few centres, the largest coupling of the atom with the most spin changed by up to 7% in a cell twice as large (5 centres, in SiC, AlN, Si₃N₄ and HfO₂), by up to 3% with a higher cutoff and finer grids (9 centres), and by under 1% when relaxed further (10). In the first two of those tests, weaker couplings changed by up to 11% and 6%. All of those were at the Γ point. For five more centres in smaller cells of InGaZnO₄, In₂O₃ and ZnO, three of them at a mean-value point, the higher cutoff and finer grids changed none by over 4%. In narrower gaps the spin reaches further, and the errors are larger: for Se⁺ in Si, in PBEsol, 512 sites on a mesh changed the nearest Si's coupling by about 20%, and a weaker one by over a factor of two. Each PAW file was tested on a few small radicals or free ions, against all-electron X2C in PySCF in the same functional, with the coupling's operator by our own code. Each isotope below has VASP's error in a for the worst test with s-like spin, and for the worst with pure p or d spin, whose a comes from polarisation alone, where there was such a test. Those errors are percentages of the all-electron HSE06 value, and a positive one lies on the side away from zero. With p or d spin, much of r²SCAN's and PBEsol's difference from HSE06 in a is this error in the core's treatment, so b and the atoms' spins compare the functionals more fairly. The field gradients weren't tested in that way. Quadrupole couplings of B, Zn, Ga, Ge and In may be somewhat off. Searching 61 defects again, with three times the random moves, found a lower state at 7 of their 183 stable charges (4%).", "definitions": "Couplings are for H = S·A·I, with the state's whole spin S, and include the sign of the isotope's magnetic moment. The isotropic part a is the contact term. The axial part b is half of the dipolar principal value of largest size, so an axial tensor has a + 2b along its axis and a − b across it. At g = 2, 28.0 MHz splits a line by 1 mT. Vzz is the electric field gradient's principal value of largest size, and η is |Vxx − Vyy|/|Vzz|. In the methods other than HSE06, b and Vzz are from the principal values whose axes lie nearest to HSE06's. An atom's spin is the net spin, in electrons, of all the space that is nearer to it than to any other atom, so a vacancy's is shared among its neighbours. The parts by angular momentum are those within its PAW sphere, which misses much of a diffuse orbital and can take in some of a neighbour's. Places are in Å from the defect's middle. They and the axes are in the Cartesian frame of the primitive cell below. A small v is a vacancy.", "notes": ["The search met a lower state, at this charge or another, in which the host had rearranged further or another defect had formed. That state wasn't taken as a start.", "A small a of Zr is rough, and wasn't used in finding the point group. The couplings were calculated with VASP's fine grid doubled. "], "structure_in_HSE06": {"in_words": "One N lies 0.85 Å from a 3-fold site of O, with 1 O at 1.37 Å, 1 Si at 1.81 Å, 1 Zr at 2.26 Å and 1 La at 2.64 Å. One La lies on an 8-fold site of Zr, with 7 O at 2.29 to 2.47 Å and 1 N at 2.64 Å. Those two atoms are 2.64 Å apart.", "atoms_as_element_x_y_z_spin": ["N 1.27 -0.36 -0.11 0.67", "La -1.27 0.36 0.11 0.02", "O 1.73 -1.41 0.62 0.14", "Si 2.29 0.20 -1.50 0.00", "Zr 2.12 0.50 1.80 0.00", "O 3.38 0.44 -0.36 0.11", "O -3.52 0.33 -0.27 0.01", "O -1.22 2.64 0.48 0.00", "O -1.20 -1.95 0.46 0.00", "O -2.53 0.34 2.18 0.00", "O -1.21 1.62 -1.98 0.00", "O -1.20 -0.94 -1.98 0.01", "O 0.05 0.38 2.20 0.00", "O 2.22 -0.96 -2.59 0.00", "Si 2.00 -3.01 -0.05 0.00", "O 0.81 -3.10 -1.11 0.00"]}, "spin_on_all_atoms_by_element": {"HSE06": {"La": 0.02, "N": 0.67, "O": 0.3, "Si": 0.01, "Zr": 0.01}, "DD-PBE0": {"La": 0.02, "N": 0.68, "O": 0.29, "Si": 0.01, "Zr": 0.01}, "r²SCAN": {"La": 0.02, "N": 0.65, "O": 0.32, "Si": 0.01, "Zr": 0.01}, "PBEsol": {"La": 0.02, "N": 0.57, "O": 0.38, "Si": 0.01, "Zr": 0.01}}, "isotopes": {"¹⁴N": {"I": "1", "γ/2π_MHz/T": 3.078, "Q_barn": 0.02044, "natural_abundance_percent": 99.632, "tests_on_radicals": {"with s-like spin": {"all_electron_a_in_HSE06_MHz": 127, "VASP's_error_percent": {"HSE06": 2, "r²SCAN": 13, "PBEsol": 5}}, "with pure p spin": {"all_electron_a_in_HSE06_MHz": 26.2, "VASP's_error_percent": {"HSE06": 6, "r²SCAN": 67, "PBEsol": 22}}, "VASP's_error_in_b_in_HSE06_percent": 3}}, "¹³⁹La": {"I": "7/2", "γ/2π_MHz/T": 6.061, "Q_barn": 0.2, "natural_abundance_percent": 99.91, "tests_on_radicals": {"with pure d spin": "none", "with s-like spin": {"all_electron_a_in_HSE06_MHz": 2920, "VASP's_error_percent": {"HSE06": -8, "r²SCAN": -11, "PBEsol": -17}}, "VASP's_error_in_b_in_HSE06_percent": -2}}, "¹⁷O": {"I": "5/2", "γ/2π_MHz/T": -5.774, "Q_barn": -0.0256, "natural_abundance_percent": 0.038, "tests_on_radicals": {"with s-like spin": {"all_electron_a_in_HSE06_MHz": -275, "VASP's_error_percent": {"HSE06": 3, "r²SCAN": 15, "PBEsol": 6}}, "with pure p spin": {"all_electron_a_in_HSE06_MHz": -58.8, "VASP's_error_percent": {"HSE06": 5, "r²SCAN": 69, "PBEsol": 19}}, "VASP's_error_in_b_in_HSE06_percent": 2}}, "⁹¹Zr": {"I": "5/2", "γ/2π_MHz/T": -3.975, "Q_barn": -0.176, "natural_abundance_percent": 11.22, "tests_on_radicals": {"with pure d spin": {"all_electron_a_in_HSE06_MHz": 241, "VASP's_error_percent": {"HSE06": 16, "r²SCAN": 58}}, "with s-like spin": {"all_electron_a_in_HSE06_MHz": -255, "VASP's_error_percent": {"HSE06": -12, "r²SCAN": -9, "PBEsol": -10}}, "VASP's_error_in_b_in_HSE06_percent": 0}}, "²⁹Si": {"I": "1/2", "γ/2π_MHz/T": -8.465, "natural_abundance_percent": 4.6832, "tests_on_radicals": {"with s-like spin": {"all_electron_a_in_HSE06_MHz": -416, "VASP's_error_percent": {"HSE06": 1, "r²SCAN": -5, "PBEsol": 2}}, "with pure p spin": {"all_electron_a_in_HSE06_MHz": -145, "VASP's_error_percent": {"HSE06": 3, "r²SCAN": -15, "PBEsol": 8}}, "VASP's_error_in_b_in_HSE06_percent": -1}}}, "about_the_shells": "No symmetry was imposed on the runs. The approximate point group has those of the crystal's operations that keep the nearby atoms within 0.07 Å (0.2 Å in a flexible network, if its bonds match), and the main spins and their couplings within 15%, in HSE06 or on a mesh if one was run. Spins and tensors are averaged over it, since the supercell and its k-point often have less symmetry than the defect. Where they split like nuclei by more than that, the group found is too low. A shell is the nuclei of one element that lie about as far from the defect's middle and whose principal values match within about 5% of the largest, by symmetry or by chance. Its values are their mean, and its place, neighbours and axis are those of one of them. Only the defect's own atoms, those with the most spin and the most strongly coupled are given, and none that lies nearly as close to the defect's image in the next cell. The values are for one frozen structure, whose spin can be gathered on fewer atoms than ESR finds. A real centre that hops or tunnels between like distortions shows their average, and one on another of the host's sites may differ.", "approximate_point_group": "C1", "shells": [{"nucleus": "¹⁴N", "count": 1, "role": "the defect's own and the one with the most spin in HSE06", "place_Å": "1.27 -0.36 -0.11", "neighbours": "1 O at 1.37 Å, 1 Si at 1.81 Å, 1 Zr at 2.26 Å and 1 La at 2.64 Å", "spin_on_each_atom": {"HSE06": 0.671, "DD-PBE0": 0.675, "r²SCAN": 0.645, "PBEsol": 0.575}, "spin_in_its_sphere_in_HSE06": {"s": 0.022, "p": 0.469}, "isotropic_a_MHz": {"HSE06": 38.5, "DD-PBE0": 38.7, "r²SCAN": 57.6, "PBEsol": 26.4}, "core's_part_of_a_in_HSE06_MHz": -36.3, "axial_b_MHz": {"HSE06": 36.8, "DD-PBE0": 37.0, "r²SCAN": 36.3, "PBEsol": 31.0}, "principal_values_in_HSE06_MHz": [112, 2.76, 0.69], "axis_of_b_in_HSE06": "0.91 0.39 0.14", "quadrupole_coupling_eQVzz/h_MHz": {"HSE06": -6.68, "DD-PBE0": -6.71, "r²SCAN": -6.58, "PBEsol": -5.93}, "η_in_HSE06": 0.66}, {"nucleus": "¹³⁹La", "count": 1, "role": "the defect's own", "place_Å": "-1.27 0.36 0.11", "from_the_nearest_atom_with_the_most_spin_Å": 2.64, "neighbours": "7 O at 2.29 to 2.47 Å and 1 N at 2.64 Å", "spin_on_each_atom": {"HSE06": 0.016, "DD-PBE0": 0.016, "r²SCAN": 0.016, "PBEsol": 0.019}, "spin_in_its_sphere_in_HSE06": {"s": 0.002, "p": 0.009, "d": 0.002, "f": 0.002}, "isotropic_a_MHz": {"HSE06": 39.1, "DD-PBE0": 39.5, "r²SCAN": 46.3, "PBEsol": 22.9}, "axial_b_MHz": {"HSE06": 23.7, "DD-PBE0": 23.6, "r²SCAN": 26.3, "PBEsol": 28.4}, "principal_values_in_HSE06_MHz": [86.4, 15.5, 15.3], "axis_of_b_in_HSE06": "0.93 -0.34 -0.12"}, {"nucleus": "¹⁷O", "count": 1, "place_Å": "1.73 -1.41 0.62", "from_the_nearest_atom_with_the_most_spin_Å": 1.37, "neighbours": "1 N at 1.37 Å, 1 Si at 1.75 Å and 1 Zr at 2.28 Å", "spin_on_each_atom": {"HSE06": 0.144, "DD-PBE0": 0.144, "r²SCAN": 0.144, "PBEsol": 0.156}, "spin_in_its_sphere_in_HSE06": {"s": 0.003, "p": 0.109}, "isotropic_a_MHz": {"HSE06": -17.8, "DD-PBE0": -17.9, "r²SCAN": -27.1, "PBEsol": -9.27}, "core's_part_of_a_in_HSE06_MHz": 20.2, "axial_b_MHz": {"HSE06": -26.8, "DD-PBE0": -26.8, "r²SCAN": -25.9, "PBEsol": -26.5}, "principal_values_in_HSE06_MHz": [-71.4, 10.5, 7.38], "axis_of_b_in_HSE06": "0.95 0.31 0.04", "quadrupole_coupling_eQVzz/h_MHz": {"HSE06": -12.1, "DD-PBE0": -12.2, "r²SCAN": -12.1, "PBEsol": -11.3}, "η_in_HSE06": 0.41}, {"nucleus": "¹⁷O", "count": 1, "place_Å": "3.38 0.44 -0.36", "from_the_nearest_atom_with_the_most_spin_Å": 2.28, "neighbours": "1 Si at 1.60 Å and 2 Zr at 2.12 to 2.50 Å", "spin_on_each_atom": {"HSE06": 0.11, "DD-PBE0": 0.109, "r²SCAN": 0.119, "PBEsol": 0.129}, "spin_in_its_sphere_in_HSE06": {"s": 0.004, "p": 0.096}, "isotropic_a_MHz": {"HSE06": -27.5, "DD-PBE0": -27.7, "r²SCAN": -31.4, "PBEsol": -20.3}, "core's_part_of_a_in_HSE06_MHz": 16.0, "axial_b_MHz": {"HSE06": -19.5, "DD-PBE0": -19.3, "r²SCAN": -20.9, "PBEsol": -21.2}, "principal_values_in_HSE06_MHz": [-66.5, -8.33, -7.82], "axis_of_b_in_HSE06": "0.94 0.20 -0.29", "quadrupole_coupling_eQVzz/h_MHz": {"HSE06": 3.53, "DD-PBE0": 3.52, "r²SCAN": 3.35, "PBEsol": 3.36}, "η_in_HSE06": 0.54}, {"nucleus": "⁹¹Zr", "count": 1, "place_Å": "5.45 0.35 0.10", "from_the_nearest_atom_with_the_most_spin_Å": 4.25, "neighbours": "8 O at 2.08 to 2.33 Å", "spin_on_each_atom": {"HSE06": 0.005, "DD-PBE0": 0.005, "r²SCAN": 0.006, "PBEsol": 0.007}, "spin_in_its_sphere_in_HSE06": {"s": 0.002, "p": 0.001, "d": 0.003}, "isotropic_a_MHz": {"HSE06": -11.1, "DD-PBE0": -11.2, "r²SCAN": -10.9, "PBEsol": -11.3}, "axial_b_MHz": {"HSE06": -2.39, "DD-PBE0": -2.36, "r²SCAN": -2.64, "PBEsol": -3.11}, "principal_values_in_HSE06_MHz": [-15.9, -8.76, -8.71], "axis_of_b_in_HSE06": "0.98 -0.08 0.19", "quadrupole_coupling_eQVzz/h_MHz": {"HSE06": -30.8, "DD-PBE0": -31.0, "r²SCAN": -30.9, "PBEsol": -30.6}, "η_in_HSE06": 0.07}, {"nucleus": "⁹¹Zr", "count": 1, "place_Å": "2.12 0.50 1.80", "from_the_nearest_atom_with_the_most_spin_Å": 2.26, "neighbours": "7 O at 2.04 to 2.50 Å and 1 N at 2.26 Å", "spin_on_each_atom": {"HSE06": 0.004, "DD-PBE0": 0.004, "r²SCAN": 0.003, "PBEsol": 0.005}, "spin_in_its_sphere_in_HSE06": {"s": -0.001, "p": 0.001, "d": 0.001, "f": 0.001}, "isotropic_a_MHz": {"HSE06": 9.48, "DD-PBE0": 9.51, "r²SCAN": 8.28, "PBEsol": 8.06}, "axial_b_MHz": {"HSE06": -2.53, "DD-PBE0": -2.53, "r²SCAN": -2.38, "PBEsol": -2.32}, "principal_values_in_HSE06_MHz": [12.4, 11.6, 4.43], "axis_of_b_in_HSE06": "0.74 -0.23 0.63", "quadrupole_coupling_eQVzz/h_MHz": {"HSE06": 26.4, "DD-PBE0": 26.4, "r²SCAN": 26.2, "PBEsol": 27.5}, "η_in_HSE06": 0.87}, {"nucleus": "²⁹Si", "count": 1, "place_Å": "2.29 0.20 -1.50", "from_the_nearest_atom_with_the_most_spin_Å": 1.81, "neighbours": "3 O at 1.59 to 1.60 Å and 1 N at 1.81 Å", "spin_on_each_atom": {"HSE06": 0.004, "DD-PBE0": 0.004, "r²SCAN": 0.003, "PBEsol": 0.007}, "spin_in_its_sphere_in_HSE06": {"s": -0.001, "p": 0.001, "d": 0.005}, "isotropic_a_MHz": {"HSE06": 7.22, "DD-PBE0": 7.34, "r²SCAN": 4.95, "PBEsol": -0.81}, "axial_b_MHz": {"HSE06": -2.91, "DD-PBE0": -2.92, "r²SCAN": -2.73, "PBEsol": -2.91}, "principal_values_in_HSE06_MHz": [10.3, 9.98, 1.4], "axis_of_b_in_HSE06": "-0.64 -0.27 0.72"}, {"nucleus": "¹⁷O", "count": 1, "place_Å": "-3.52 0.33 -0.27", "from_the_nearest_atom_with_the_most_spin_Å": 4.84, "neighbours": "1 Si at 1.61 Å, 1 Zr at 2.17 Å and 1 La at 2.29 Å", "spin_on_each_atom": {"HSE06": 0.005, "DD-PBE0": 0.005, "r²SCAN": 0.008, "PBEsol": 0.012}, "spin_in_its_sphere_in_HSE06": {"s": 0.001, "p": 0.005}, "isotropic_a_MHz": {"HSE06": -3.93, "DD-PBE0": -3.89, "r²SCAN": -4.92, "PBEsol": -4.9}, "core's_part_of_a_in_HSE06_MHz": 0.74, "axial_b_MHz": {"HSE06": -1.01, "DD-PBE0": -0.97, "r²SCAN": -1.47, "PBEsol": -2.06}, "principal_values_in_HSE06_MHz": [-5.94, -2.94, -2.91], "axis_of_b_in_HSE06": "0.98 0.18 -0.01", "quadrupole_coupling_eQVzz/h_MHz": {"HSE06": -2.84, "DD-PBE0": -2.84, "r²SCAN": -2.67, "PBEsol": -2.55}, "η_in_HSE06": 0.41}], "agreement_between_methods": {"about": "Each is against HSE06. The overlap is 1 − Σ|s − s′|/Σ(|s| + |s′|) over all atoms, and is 1 where their spins are the same. The counts and the mean are over the shells above that have a principal value of 5 MHz or more in HSE06, and the mean is of the changes' sizes, in the principal value whose axis lies nearest to that of HSE06's largest. DD-PBE0 has nearly HSE06's share of exact exchange in this host, so their agreement is little test.", "DD-PBE0": {"overlap_of_the_atoms'_spins": 1.0, "shells_with_the_same_sign_of_a": "8 of 8", "same_strongest_shell": true, "mean_change_in_the_largest_principal_value_percent": 1}, "r²SCAN": {"overlap_of_the_atoms'_spins": 0.97, "shells_with_the_same_sign_of_a": "8 of 8", "same_strongest_shell": true, "mean_change_in_the_largest_principal_value_percent": 15}, "PBEsol": {"overlap_of_the_atoms'_spins": 0.9, "shells_with_the_same_sign_of_a": "7 of 8", "same_strongest_shell": true, "mean_change_in_the_largest_principal_value_percent": 26}}, "host_crystal": {"space_group": "I4_1/amd", "primitive_cell_Å": ["3.3114 3.3114 2.9940", "-3.3114 -3.3114 2.9940", "3.3114 -3.3114 -2.9940"], "supercell_matrix": [[-3, -2, -2], [2, 0, -1], [0, -1, 2]], "nearest_image_Å": 13.8}, "run_times": ["a rough start in PBEsol or PBEsol+U, an HSE06 relaxation, and the couplings in HSE06 and then in the three other methods, in VASP (180 atoms): 24,361 s on 16 vCPUs (AMD EPYC)."]}